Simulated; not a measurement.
{"formula": "BaLaAu3", "space_group": "Cmcm", "property": "plasma frequency and Fermi velocity", "method": {"name": "r²SCAN", "program": "The DFT code and BoltzTraP2 26.3.1", "known_error": "In our tests on 28 metals, its plasma frequencies missed the measured ones by 13% in the median and were mostly too high, most of all in the magnets Fe and FeSn, at 1.7 and 2.6 times the measured."}, "notes": ["BoltzTraP2 interpolated the bands from 162 irreducible k-points. The sums over the Fermi surface are at 300 K, without spin–orbit coupling. The plasma frequency is Drude's, unscreened. All electrons are taken to have one mean free path λ, which isn't calculated. Correlations that make electrons heavier are left out."], "structure": {"cell": {"a": 4.169, "b": 29.153, "c": 4.664}, "sites": [["Ba", "4c", 0, 0.0722, 0.25], ["La", "4c", 0, 0.7976, 0.25], ["Au", "4c", 0, 0.3765, 0.25], ["Au", "4c", 0, 0.4732, 0.25], ["Au", "4c", 0, 0.6882, 0.25]], "relaxed_in": "r²SCAN", "starting_structure": "a calculated one from the Alexandria database"}, "values": {"plasma_frequency_eV": 3.35, "rms_fermi_velocity_1e5_m_per_s": 4.89, "resistivity_times_mean_free_path_1e-16_ohm_m2": 22.7, "lowest_plasma_frequency_eV": 2.39, "highest_plasma_frequency_eV": 4.05, "resistivity_times_mean_free_path_along_best_axis_1e-16_ohm_m2": 16.3, "resistivity_times_mean_free_path_along_worst_axis_1e-16_ohm_m2": 40.3}, "ground_state": {"method": "r²SCAN", "program": "dft", "energy_above_hull_meV_per_atom": 1, "magnetic_order": "none"}, "notes_on_the_results": {"notes": ["The plasma frequency is 4.05 eV along c, 3.38 along a and 2.39 along b, with a root mean square of 3.35. On their own k-mesh, these sums have 0.51 states per eV and atom at the Fermi level.", "The resistivity times λ is 16.3 × 10⁻¹⁶ Ω m² along c, 21.8 along a and 40.3 along b, with a harmonic mean of 22.7."]}, "run_times": {"this_property": ["r²SCAN single point with band energies, 3 runs (10 atoms, 200 k-points): from 14 s (bands at 81 k-points) to 34 s (bands at 320 k-points) on 16 vCPUs (AMD EPYC), summing to 64 s.", "BoltzTraP2, band interpolation and Boltzmann transport, 2 runs (10 atoms, 7 bands): 4 s (81 irreducible k-points) and 4 s (162 irreducible k-points) on 4 vCPUs (AMD EPYC).", "Together these used 18 vCPU-minutes."]}}